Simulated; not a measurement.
{"subject": "A step of wet etching: the Ge–Ge bond of GeH₂(GeH₃)–GeH₃, attacked in water by H₂O₂ with F⁻, as an oxidant, with 3 further water molecules", "context": "The cluster is a free molecule that stands for one site of germanium, with no lattice to hold it. The etchant is met in buffered HF with H₂O₂. Clusters and etchants are crossed systematically, so this needn't be a workable etch, and one step's rate isn't a film's etch rate.", "cluster_smiles": "[GeH3][GeH2:1][GeH3:2]", "etchant_smiles": "[OH:3][OH:4].[F-]", "numbered_atoms": "1 is the centre, 2 leaves it, and 3 or an atom like it attacks, and parts from 4. Protons on N, O, S and halogens are free to move, so the names are of the starting forms.", "total_charge": -1, "method": {"search": "A learned potential (OrbMol-v2), with a correction for the solvent that we fitted to DFT, searched at random for the complexes, intermediates and saddles, with protons passing directly or by way of the other molecules. It kept only paths on which the named etchant breaks the named bond, though a water may bind the centre too, and which leave the cluster's other bonds whole. So an attack by another of the molecules, on another bond or on a capping group may be faster. Most of that search ran on a quicker network that we taught to copy the potential, which then refined the lowest. A further search sought only a 1,2-shift, in which the oxidant's O binds one end of the bond, and the other end moves on to it as the oxidant splits. All structures are closed shells, so no path by way of radicals, or of the solid's own electrons and holes, was searched.", "structures_and_vibrations": "B3LYP-D4 in PySCF, in a C-PCM continuum of water with SMD's radii (but at least 2 Å for metals), then converged the lowest candidates, followed each saddle downhill to both its ends by relaxations in short steps, and gave the vibrations, by differences of its forces. Its basis is def2-SVP on H to F, and def2-TZVP on heavier atoms without the main groups' f functions, with diffuse functions on N, chalcogens and halogens. Every structure, vibration and energy here is from DFT or beyond. ", "energies": "Final energies are single points by PySCF, in the def2-TZVPD basis with density fitting, in SMD's continuum of water at 25 °C, with SMD18's radii for Br and I and at least 2 Å for each metal. Elements past Kr have def2's scalar-relativistic core potentials, and there is no other relativity, no spin–orbit coupling and no counterpoise correction. The second continuum is C-PCM, with 1.2 times the van der Waals radii (1.32 Å for H, and at least 2.4 Å for metals) and no surface tensions. The values in a vacuum are on the same structures. There most ions with two or more negative charges don't bind their last electrons, which only the basis holds in. CCSD(T) is a composite estimate of its basis limit in a vacuum, with ωB97M-V's solvation energy added: Hartree–Fock in quadruple zeta, MP2's correlation extrapolated from triple and quadruple zeta (both by PySCF), and Psi4's DLPNO-CCSD(T) less its local MP2 in triple zeta, with its normal cut-offs, but for a tight one on pairs and looser ones on triples. The bases are jun-cc-pV(n+d)Z for H, B to F and Al to Cl, cc-pwCVnZ for the d block, and aug-cc-pwCVnZ less its highest diffuse shell for the heavier p block, with core potentials from Cu on. The d block's outer cores and the heavier p block's d shells are correlated, and other cores are frozen. On 14 small reactions of ours, the local approximation was 0.014 eV (0.6% of their mean size) from canonical CCSD(T) on average, and at most 0.04 eV (3%), and bound every complex a little too weakly.", "charges_and_bond_orders": "Charges, Wiberg's bond orders (both in intrinsic atomic orbitals) and frontier levels are ωB97M-V's in SMD. Atoms are numbered by their lines in that point's own structure, and angles are in degrees.", "free_energies": "A free energy adds to each method's energy the zero-point and thermal terms of a rigid rotor and harmonic oscillator, with Grimme's free-rotor entropy for soft modes, at 1 mol/L. Each state is the lowest arrangement that was found for it, with no symmetry number or entropy of conformers, so values are for one bond. Changes of conformer and of hydrogen bonds, the moves of protons away from an intermediate's centre or within the reactants' and products' complexes, and a metal's uptake of water are all taken to be fast.", "barriers_and_rates": "The barrier is the largest rise in free energy along the path, from the separate reactants, their complex, or any intermediate that is reached before that rise's top. B3LYP-D4, with estimated thermal terms, judges which minima off the path are so reached. But where such a minimum seemed deep enough to raise the barrier, and its way in lay within about 30 kJ/mol of that top, ωB97M-V at 25 °C settles it for all methods. Every method's barrier is along the path that is lowest by ωB97M-V, which needn't be its own lowest. Rates are Eyring's, with no tunnelling or recrossing. The continuum is that of pure water at 25 °C at every temperature, which is a rough stand-in for a hot or concentrated bath, and its own entropy is counted in the energy. Bringing molecules together costs a gas's entropy here, so a barrier from the separate reactants probably grows too fast with temperature, by roughly 15 kJ/mol in 100 K, and these rates give no reliable activation energy."}, "known_errors": "These calculations missed their check against measurements, in every method. On 31 measured rates of molecules in water, ωB97M-V's barriers are 13 kJ/mol (17%) off on average, which is over a hundredfold in rate. It orders 49 of 53 clearly different pairs of molecules' rates rightly, but its differences are about as far off as the measured ones are large. Against 19 etch rates of Si, Ge and their compounds, each taken as one site's barrier, it's 27 kJ/mol (30%) off, and orders only 16 of 21 clear pairs rightly, so it doesn't predict selectivities. Its 22 activation energies are 30 kJ/mol (51%) too low on average. No molecule tested an oxidation, fluoride's attack on Si, or any bond of Si or Ge but Si–O, and nothing tested HfO₂, ZrO₂, a low-k film or any III–V compound but AlN. For bonds of Ge, ωB97M-V rightly makes SiGe slower than Si in TMAH, but with a barrier 40 kJ/mol (46%) too high. That of Ge in H₂O₂ is 57 (83%) too high, which wrongly makes it slower than Si there, though it really etches far faster. In our oxidations by peroxides, ωB97M-V is on average 14 kJ/mol (about 12% of the barrier) above CCSD(T) at 100 highest saddles whose O–O is over 1.7 Å, by up to 49, but on average level with it at 292 shorter ones. So a barrier with a long O–O is probably too high, and its choice between two mechanisms with unlike O–O lengths is unreliable. The products' complex is the lowest oxidised form that was found, which may lie further steps beyond the last saddle. In our own tests, three new searches in place of the one, with an earlier and less thorough way of following them up, moved 102 barriers by 4 kJ/mol (6%) on average, 13 of them by over 10, and by at most 26. Converging and vibrating the structures again in a triple-zeta basis on every atom moved 21 smaller cases' barriers by 1.2 kJ/mol (1.4%) on average, and by at most 4. The forces leave out the grid's response. Adding it, on a finer grid, moved 34 structures' free energies by 0.3 kJ/mol on average (0.4% of a typical barrier), and by at most 3.", "separate_reactants": {"about": "The zero of every level is the cluster alone at 1 mol/L, and the etchant together with its waters at 1 mol/L, each in the continuum. That leaves out the coming together of F⁻ and H₂O₂ from a dilute bath, whose free energy is −6 kJ/mol by ωB97M-V at 1 mol/L, from three waters round each. The etchant's waters are arranged as in a further search, for forms with fewer hydrogen bonds, whose softer vibrations lower the free energy. ", "cluster": {"centre": "Ge2", "centre's_charge": 0.15, "centre's_neighbours": [{"atoms": "Ge2–Ge3", "group": "GeH₃, which leaves", "length_ang": 2.437, "bond_order": 0.99, "charge": 0.28}, {"atoms": "Ge2–Ge1", "group": "GeH₃", "length_ang": 2.437, "bond_order": 0.99, "charge": 0.28, "angle_from_the_leaving_atom": 111}, {"atoms": "Ge2–H7", "group": "H", "length_ang": 1.546, "bond_order": 0.97, "charge": -0.08, "angle_from_the_leaving_atom": 110}, {"atoms": "Ge2–H8", "group": "H", "length_ang": 1.546, "bond_order": 0.97, "charge": -0.08, "angle_from_the_leaving_atom": 110}], "highest_filled_eV": -9.348, "lowest_empty_eV": 1.337}, "etchant_with_its_waters": {"molecules": "H₂O₂ + F⁻ + 3 H₂O", "highest_filled_eV": -10.671, "imaginary_modes_counted_as_real_per_cm": ["10i"]}}, "mechanism": "oxidation in one step", "lowest_path_found": [{"point": "the reactants' complex", "molecules": "Ge₃H₈ + H₂O₂ + F⁻ + 3 H₂O", "free_energy_at_25_C_kJ_per_mol": {"ωB97M-V": 38.0, "PBE0-D3(BJ)": 35.1, "r²SCAN-D4": 34.5, "LC-ωPBE-D3(BJ)": 38.5, "ωB97M-V in C-PCM": 48.7}, "energy_without_thermal_terms_by_ωB97M-V_kJ_per_mol": -34.5, "centre": "Ge2", "centre's_charge": 0.14, "centre's_neighbours": [{"atoms": "Ge2–Ge3", "group": "GeH₃, which leaves", "length_ang": 2.435, "bond_order": 1.0, "charge": 0.27}, {"atoms": "Ge2–Ge1", "group": "GeH₃", "length_ang": 2.436, "bond_order": 0.99, "charge": 0.27, "angle_from_the_leaving_atom": 111}, {"atoms": "Ge2–H13", "group": "H", "length_ang": 1.54, "bond_order": 0.96, "charge": -0.08, "angle_from_the_leaving_atom": 110}, {"atoms": "Ge2–H14", "group": "H", "length_ang": 1.546, "bond_order": 0.97, "charge": -0.07, "angle_from_the_leaving_atom": 109}]}, {"point": "saddle 1", "what": "Between the two ends of its descents, Ge2–O4 forms, Ge3–O4 forms, Ge2–Ge3 breaks, O4–O5 breaks and H19 moves from F6 to O5.", "unstable_mode_per_cm": "542i", "that_mode_mostly_changes": ["O4–O5", "F6–H19", "Ge2–O4", "Ge3–O4", "O5–H19"], "free_energy_at_25_C_kJ_per_mol": {"ωB97M-V": 184.3, "PBE0-D3(BJ)": 170.2, "r²SCAN-D4": 139.3, "LC-ωPBE-D3(BJ)": 211.4, "ωB97M-V in C-PCM": 171.6}, "energy_without_thermal_terms_by_ωB97M-V_kJ_per_mol": 112.6, "centre": "Ge2", "centre's_charge": 0.16, "centre's_neighbours": [{"atoms": "Ge2–Ge3", "group": "GeH₃(O), which leaves", "length_ang": 2.54, "bond_order": 0.77, "charge": 0.42}, {"atoms": "Ge2–Ge1", "group": "GeH₃", "length_ang": 2.446, "bond_order": 0.97, "charge": 0.25, "angle_from_the_leaving_atom": 103}, {"atoms": "Ge2–O4", "group": "O(Ge)(O)", "length_ang": 2.554, "bond_order": 0.19, "charge": -0.55, "hydrogen_bonds_accepted": 1, "angle_from_the_leaving_atom": 50}, {"atoms": "Ge2–H13", "group": "H", "length_ang": 1.544, "bond_order": 0.95, "charge": -0.08, "angle_from_the_leaving_atom": 129}, {"atoms": "Ge2–H14", "group": "H", "length_ang": 1.553, "bond_order": 0.95, "charge": -0.09, "angle_from_the_leaving_atom": 101}], "other_changing_bonds": [{"atoms": "Ge3–O4", "length_ang": 2.147, "bond_order": 0.32}, {"atoms": "O4–O5", "length_ang": 1.67, "bond_order": 0.74}, {"atoms": "O5–H19", "length_ang": 1.109, "bond_order": 0.53}, {"atoms": "F6–H19", "length_ang": 1.262, "bond_order": 0.31}]}, {"point": "the products' complex", "molecules": "Ge₃H₈O + F⁻ + 4 H₂O", "free_energy_at_25_C_kJ_per_mol": {"ωB97M-V": -301.5, "PBE0-D3(BJ)": -288.2, "r²SCAN-D4": -299.0, "LC-ωPBE-D3(BJ)": -297.4, "ωB97M-V in C-PCM": -288.0}, "energy_without_thermal_terms_by_ωB97M-V_kJ_per_mol": -381.2, "centre": "Ge2", "centre's_charge": 0.67, "centre's_neighbours": [{"atoms": "Ge2–Ge3", "group": "GeH₃(O), which leaves", "length_ang": 3.247, "bond_order": 0, "charge": 0.81}, {"atoms": "Ge2–Ge1", "group": "GeH₃", "length_ang": 2.438, "bond_order": 0.96, "charge": 0.25}, {"atoms": "Ge2–O5", "group": "O(Ge)", "length_ang": 1.835, "bond_order": 0.71, "charge": -0.89, "hydrogen_bonds_accepted": 2}, {"atoms": "Ge2–H13", "group": "H", "length_ang": 1.539, "bond_order": 0.95, "charge": -0.09}, {"atoms": "Ge2–H14", "group": "H", "length_ang": 1.544, "bond_order": 0.94, "charge": -0.09}]}], "barrier": {"at_25_C_kJ_per_mol": {"ωB97M-V": 184.3, "PBE0-D3(BJ)": 170.2, "r²SCAN-D4": 139.3, "LC-ωPBE-D3(BJ)": 211.4, "ωB97M-V in C-PCM": 171.6}, "range_over_the_methods_kJ_per_mol": 72.1, "that_range_as_percent_of_ωB97M-V's_barrier": 39, "by_ωB97M-V_it_runs": "from the separate reactants to saddle 1", "its_parts_by_ωB97M-V_kJ_per_mol": {"energy_in_a_vacuum": 60.3, "the_continuum": 52.3, "zero_point_energy": 4.7, "thermal_enthalpy": -6.9, "minus_T_times_entropy": 74.0}, "the_same_rise_by_the_structures'_B3LYP-D4_kJ_per_mol": 167.6}, "rates": [{"celsius": 25, "barrier_by_ωB97M-V_kJ_per_mol": 184.3, "log10_of_the_rate_per_second_with_1_mol_per_L_of_etchant_with_its_parts_together": {"ωB97M-V": -19.5, "PBE0-D3(BJ)": -17.0, "r²SCAN-D4": -11.6, "LC-ωPBE-D3(BJ)": -24.2, "ωB97M-V in C-PCM": -17.3}}, {"celsius": 80, "barrier_by_ωB97M-V_kJ_per_mol": 197.4, "log10_of_the_rate_per_second_with_1_mol_per_L_of_etchant_with_its_parts_together": {"ωB97M-V": -16.3, "PBE0-D3(BJ)": -14.2, "r²SCAN-D4": -9.7, "LC-ωPBE-D3(BJ)": -20.3, "ωB97M-V in C-PCM": -14.5}}], "rival_saddles": [{"between_the_same_states_as": "saddle 1", "point": "saddle 2", "what": "Between the two ends of its descents, Ge2–O4 forms, Ge3–O4 forms, Ge2–Ge3 breaks, O4–O5 breaks, H18 moves from O4 to F6 and H24 moves from O9 to O5.", "unstable_mode_per_cm": "542i", "that_mode_mostly_changes": ["O4–O5", "Ge2–O4", "Ge3–O4"], "free_energy_at_25_C_kJ_per_mol": {"ωB97M-V": 188.7, "PBE0-D3(BJ)": 163.7, "r²SCAN-D4": 120.2, "LC-ωPBE-D3(BJ)": 219.9, "ωB97M-V in C-PCM": 192.9}, "energy_without_thermal_terms_by_ωB97M-V_kJ_per_mol": 119.0, "centre": "Ge2", "centre's_charge": 0.26, "centre's_neighbours": [{"atoms": "Ge2–Ge3", "group": "GeH₃(O), which leaves", "length_ang": 2.619, "bond_order": 0.66, "charge": 0.4}, {"atoms": "Ge2–Ge1", "group": "GeH₃", "length_ang": 2.462, "bond_order": 0.92, "charge": 0.25, "angle_from_the_leaving_atom": 96}, {"atoms": "Ge2–O4", "group": "OH(Ge)(O)", "length_ang": 2.346, "bond_order": 0.27, "charge": -0.46, "hydrogen_bonds_accepted": 0, "angle_from_the_leaving_atom": 55}, {"atoms": "Ge2–H13", "group": "H", "length_ang": 1.539, "bond_order": 0.96, "charge": -0.07, "angle_from_the_leaving_atom": 125}, {"atoms": "Ge2–H14", "group": "H", "length_ang": 1.542, "bond_order": 0.96, "charge": -0.07, "angle_from_the_leaving_atom": 107}], "other_changing_bonds": [{"atoms": "Ge3–O4", "length_ang": 2.292, "bond_order": 0.28}, {"atoms": "O4–O5", "length_ang": 1.79, "bond_order": 0.64}, {"atoms": "O4–H18", "length_ang": 1.046, "bond_order": 0.62}, {"atoms": "F6–H18", "length_ang": 1.429, "bond_order": 0.21}]}], "net_reaction": {"about": "That bond's reaction with the neutral reagent, between separate molecules in the continuum with no explicit water, each at 1 mol/L but for water, which is pure. The path's own products may differ from these, as by taking up water. Against eight measured equilibria, ωB97M-V's net reactions are 28 kJ/mol (109%) too favourable for the four in which HF replaces a borate's OH, and 6 (47%) off on average for the rest.", "smiles": "OO + [GeH3][GeH2][GeH3] >> O + [GeH3][O][GeH2][GeH3]", "free_energy_at_25_C_kJ_per_mol": {"ωB97M-V": -341.5, "PBE0-D3(BJ)": -325.2, "r²SCAN-D4": -334.5, "LC-ωPBE-D3(BJ)": -339.6, "CCSD(T)": -347.4, "ωB97M-V in C-PCM": -335.0}, "energy_without_thermal_terms_by_ωB97M-V_kJ_per_mol": -354.6}, "starts_in_the_search": 13444, "doubts": ["Some of these results are doubtful; see the notes after them."], "series": ["Ge–GeH₃, with H or GeH₃ on the centre, in which what changes is the number of GeH₃ groups on the centre", "Ge(GeH₃)–GeH₃, with H or OH on the centre, in which what changes is the number of OH groups on the centre", "Ge(GeH₃)–GeH₃, with H or F on the centre, in which what changes is the number of F groups on the centre", "MH₂ with two M′H₃ groups, one of which leaves, in which what changes is the elements M and M′", "GeH₂(GeH₃)–GeH₃ with each etchant"], "structures_ang": {"the separate cluster": ["Ge 0.078 -1.775 1.013", "Ge -0.942 0.286 0.205", "Ge 0.616 1.564 -1.163", "H 1.325 -1.458 1.865", "H -0.905 -2.591 1.881", "H 0.518 -2.656 -0.175", "H -2.202 -0.053 -0.624", "H -1.400 1.145 1.406", "H -0.028 2.865 -1.689", "H 1.074 0.728 -2.376", "H 1.867 1.945 -0.344"], "the reactants' complex": ["Ge 1.560 0.642 2.446", "Ge 0.233 1.718 0.709", "Ge 1.612 2.310 -1.208", "O -0.375 -0.587 -2.513", "O -1.143 -1.798 -2.702", "F -2.463 -1.953 -0.541", "O 1.421 -1.573 -0.757", "O -0.470 -2.309 1.061", "O -3.735 0.228 0.110", "H 0.671 -0.205 3.383", "H 2.616 -0.292 1.819", "H 2.300 1.693 3.301", "H -0.899 0.771 0.266", "H -0.430 2.992 1.282", "H 2.491 1.118 -1.637", "H 0.752 2.738 -2.416", "H 2.548 3.484 -0.848", "H 0.350 -0.889 -1.899", "H -1.700 -1.848 -1.858", "H 0.797 -1.826 -0.027", "H 1.963 -0.859 -0.387", "H -0.543 -1.663 1.780", "H -1.278 -2.160 0.488", "H -3.034 0.873 0.287", "H -3.244 -0.602 -0.140"], "saddle 1": ["Ge -0.124 -3.649 -0.474", "Ge 0.380 -2.066 1.321", "Ge 2.168 -0.579 0.298", "O 0.522 0.481 1.179", "O 0.280 2.121 1.379", "F 1.072 3.067 -0.646", "O -2.392 2.157 1.053", "O -1.486 0.323 -0.734", "O -0.293 2.011 -2.601", "H 1.169 -4.188 -1.124", "H -0.959 -2.972 -1.582", "H -0.931 -4.862 0.044", "H -0.963 -1.677 1.975", "H 1.190 -2.816 2.414", "H 1.928 0.054 -1.088", "H 3.161 0.239 1.155", "H 3.025 -1.869 -0.059", "H -0.719 2.172 1.347", "H 0.649 2.553 0.426", "H -2.275 1.464 0.352", "H -2.886 1.721 1.764", "H -0.733 0.282 -0.094", "H -0.892 2.693 -2.940", "H 0.242 2.463 -1.893", "H -1.136 0.877 -1.470"], "the products' complex": ["Ge -0.969 -1.771 -2.401", "Ge -1.290 -1.460 -0.004", "Ge -2.750 1.434 -0.190", "O 2.483 -1.045 -0.824", "O -1.377 0.346 0.308", "F 2.130 1.925 1.797", "O -0.185 1.094 2.741", "O 3.560 -0.271 1.733", "O 1.116 1.304 -0.525", "H -2.327 -1.861 -3.124", "H -0.181 -0.574 -2.964", "H -0.178 -3.066 -2.668", "H -0.092 -1.903 0.855", "H -2.605 -2.058 0.540", "H -2.287 2.837 0.221", "H -4.004 0.974 0.573", "H -2.926 1.288 -1.712", "H 1.852 -1.762 -0.664", "H 0.207 1.021 -0.280", "H -0.643 0.818 1.918", "H 0.698 1.420 2.424", "H 3.272 -0.645 0.875", "H 3.039 0.574 1.800", "H 1.518 1.597 0.340", "H 1.938 -0.216 -0.771"], "saddle 2": ["Ge 2.248 2.482 1.876", "Ge 0.026 1.524 1.424", "Ge 0.458 0.969 -1.098", "O -1.336 0.165 0.081", "O -2.909 -0.651 -0.172", "F -0.336 -1.983 0.798", "O -0.594 -3.351 -1.464", "O 2.247 -1.615 1.100", "O -2.259 -1.389 -2.686", "H 3.334 1.414 1.622", "H 2.525 3.685 0.951", "H 2.355 2.948 3.346", "H -0.236 0.489 2.533", "H -1.049 2.628 1.474", "H -0.508 1.786 -1.972", "H 1.846 1.680 -1.140", "H 0.680 -0.450 -1.635", "H -0.920 -0.741 0.400", "H -3.425 0.172 -0.155", "H -1.151 -2.732 -1.983", "H -0.471 -2.878 -0.604", "H 2.400 -0.659 1.118", "H 1.265 -1.718 0.988", "H -2.535 -1.067 -1.785", "H -1.657 -0.705 -3.016"]}, "notes_on_the_results": {"doubts": ["By PBE0-D3(BJ) and r²SCAN-D4, saddle 2 is lower than saddle 1, so their own lowest path would cross that one."]}, "run_times": ["search by a learned potential (OrbMol-v2) plus a model of solvation, 3 runs (25 atoms): 284 to 536 s each on 32 vCPUs (AMD EPYC).", "convergence of saddles, with the descents to their ends, by B3LYP-D4 in C-PCM water, in PySCF, 3 runs (25 atoms): 924 to 1,383 s each on 8 vCPUs (AMD EPYC).", "relaxation of the lowest candidates by B3LYP-D4 in C-PCM water, in PySCF, 2 runs (25 atoms): 411 to 868 s each on 8 vCPUs (AMD EPYC, Intel Xeon).", "vibrations by B3LYP-D4 in C-PCM water, in PySCF, 5 runs (12 to 25 atoms): 108 to 1,022 s each on 16 vCPUs (AMD EPYC, Intel Xeon).", "def2-TZVPD single points in PySCF, in four functionals in SMD water, and in ωB97M-V also in C-PCM and a vacuum, 10 runs (3 to 25 atoms): 18 to 1,456 s each on 4 vCPUs (AMD EPYC, Intel Xeon).", "search by a learned potential (OrbMol-v2) plus a model of solvation, 4 runs (11 to 14 atoms): 83 to 355 s each on 16 vCPUs (AMD EPYC, Intel Xeon).", "relaxation of the lowest candidates by B3LYP-D4 in C-PCM water, in PySCF, 5 runs (3 to 14 atoms): 17 to 158 s each on 4 vCPUs (AMD EPYC, Intel Xeon).", "vibrations by B3LYP-D4 in C-PCM water, in PySCF, 4 runs (3 to 14 atoms): 7 to 247 s each on 4 vCPUs (AMD EPYC).", "search by a learned potential (OrbMol-v2) plus a model of solvation, 2 runs (3 to 4 atoms): 10 to 60 s each on 4 vCPUs (AMD EPYC)."]}